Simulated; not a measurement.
{"formula": "Ca3Ti2O7", "space_group": "Cmc2_1", "property": "large polarons", "method": {"name": "r²SCAN, by Fröhlich's model and Feynman's solution of it, from the band masses, the Born charges and the vibrations at Γ", "program": "dft", "known_error": "In our tests on six simple semiconductors and halides, the electrons' coupling lay within 20% of the value that follows from measurements in five (listed by Devreese, arXiv:cond-mat/0004497) and was half of it in CuCl (whose measured phonon we took from memory), and holes, edges of d or f bands and compounds of Pb, Bi or Po weren't tested."}, "notes": ["Masses are in electron masses, at the polar phonons' energy from each band edge, and α is the Fröhlich coupling. The model leaves out short-range forces, which can trap a carrier whatever its α.", "Here k is in the reciprocal vectors of the cell that is given.", "The remaining notes are on the crystal's structure and ground state.", "The gap in r²SCAN is typically 20 to 30% too narrow, by our tests."], "values": {"electron_frohlich_coupling": 2.86, "electron_polaron_binding_meV": 245, "electron_polaron_mass_m_e": 2.4, "hole_frohlich_coupling": null, "hole_polaron_binding_meV": null, "hole_polaron_mass_m_e": null, "mean_longitudinal_polar_phonon_meV": 82}, "structure": {"cell": {"a": 19.387, "b": 5.406, "c": 5.451}, "sites": [["Ca", "4a", 0, 0.2463, 0], ["Ca", "8b", 0.1876, 0.2415, 0.076], ["Ti", "8b", 0.0996, 0.2499, 0.5438], ["O", "4a", 0, 0.3214, 0.5517], ["O", "8b", 0.0843, 0.0388, 0.2446], ["O", "8b", 0.1121, 0.4601, 0.8241], ["O", "8b", 0.1976, 0.1862, 0.5164]], "relaxed_in": "r²SCAN", "starting_structure": "a calculated one from the Materials Project"}, "ground_state": {"method": "r²SCAN", "program": "dft", "energy_above_hull_meV_per_atom": 11, "magnetic_order": "none"}, "notes_on_the_results": {"notes": ["ε∞ is 4.88 and ε₀ is 72.0, and 1/ε∞ − 1/ε₀, as a mean over directions, is 0.189. The longitudinal polar modes that screen most lie between 60 and 94 meV.", "Electrons, at the zone-boundary point k = (1, 0, 0): the conductivity mass is 0.95, and α uses ⟨√m⟩² = 1.4. Summed over the polar modes, α is 2.86, and with a mean phonon of 82 meV the length √(ħ/2mω) is 5.8 Å. That is only a few atomic spacings, so the model's values are rough, and the carrier may well trap itself and hop. The polaron is bound by 245 meV, and its mass is 2.4. With the band's anisotropy, the coupling adds to the polaron's mass, to first order, as α = 4.07 would in a round band. By direction and band, the masses run from about 0.56 to 70 or more, so one mass stands for them only roughly.", "Holes, at a point near k = (0.89, 0.44, 0.33): the conductivity mass is 8.4, and α uses ⟨√m⟩² = 10. Summed over the polar modes, α is 7.91, and with a mean phonon of 82 meV the length √(ħ/2mω) is 2.1 Å. The polaron is bound by 784 meV, and its mass is 310. With the band's anisotropy, the coupling adds to the polaron's mass, to first order, as α = 9.06 would in a round band. By direction and band, the masses run from about 3.6 to 28 or more, so one mass stands for them only roughly. The polaron's binding and mass are unsure, since so strongly coupled a carrier may well trap itself and hop, which a large polaron's model doesn't describe. None of these numbers for the holes counts as a value, since in r²SCAN another valley at a point near k = (0.03, 0.12, 0), or a flat stretch of the band, lies within 0.05 eV of their edge, and the model leaves that out.", "Each band within 0.12 eV of an edge is calculated out to 0.4 Å⁻¹ from it, and interpolated smoothly between the calculated directions. The conductivity mass is from the carriers' mean squared speed in those bands, by Boltzmann's weights. Their kT is set to two fifths of the phonons' energy, so that a parabolic band's current would be carried at that energy.", "For the coupling and the range of masses, a band is taken as a parabola in each direction, which understates α and the polaron's mass where it flattens further out. Where it doesn't reach the phonons' energy, the parabola is fitted where it comes nearest to that, and is rough. In the coupling, a split-off band counts by its Boltzmann factor at 300 K, or is left out if it's over 0.04 eV away and flat in some direction. A polaron's mass is the conductivity mass times the factor that Feynman's whole solution gives for the ellipsoid that best fits its band."]}, "run_times": {"this_property": ["r²SCAN DFPT Γ-point phonons, permittivity and Born charges with their ground state (24 atoms, 75 k-points, 144-point k-mesh for the field's response in a reduced basis): 30 min on 16 vCPUs (AMD EPYC).", "r²SCAN single point with band energies, 2 runs (24 atoms, 36 k-points): 9 s (bands at 56 k-points) and 1.8 min (bands at 393 k-points) on 16 vCPUs.", "r²SCAN single point with band energies, 4 runs (24 atoms, 36 k-points): from 15 s (bands at 1 k-point) to 3.0 min (bands at 169 k-points) on 4 vCPUs, summing to 4.0 min.", "Together these used 8.8 vCPU-hours."]}}